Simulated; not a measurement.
{"formula": "Sc2NbCo9", "space_group": "R-3m", "property": "magnetic ground state among collinear orders", "method": {"name": "r²SCAN", "program": "dft", "known_error": "On metals of V to Ni other than oxides and halides in our tests, it told rightly whether a magnet has a net moment or is an antiferromagnet in 82 of 96, made strong magnets' net moments 14% too large on average, and gave moments to 13 of 22 that have no magnetic order. Its competing phases and elements may have used any of our builds. Put on one zero, their energies agreed within 0.13 meV per atom in nine of ten, but about one magnetic run in fifty ended in another state."}, "notes": ["The moments are spins alone, and a site's is that within a sphere whose radius is about 0.4 of its atom's shortest bond.", "A label such as Co1 counts that element's sites, in the structure's order.", "Moments that are too large can reverse the polarisation's sign, as they do in iron.", "r²SCAN puts the magnetic metals Cr, Fe and Co too low in energy beside many of their compounds, so one that has been made can seem unstable, most of all where that element is among its competing phases.", "In our tests r²SCAN made most magnetic metals' net moments too large, a few by over half. A weak moment can be several times too large, and even a large one may not be real."], "caution": "Some of these results are doubtful; see the notes after them.", "values": {"magnetic_order": "ferrimagnetic", "kind_of_order_is_decided_in_this_method": true, "net_moment_μB_per_formula_unit": 12.09, "magnetisation_T": 0.91, "site_moments_μB": {"Sc": -0.37, "Nb": -0.57, "Co1": 1.7, "Co2": 1.62, "Co3": 1.72}, "spin_polarisation_at_fermi_level_percent": -50, "list_of_orders": [{"order": "parallel spins on Co1, Co2 and Co3 with Nb opposed", "energy_meV_per_magnetic_atom": 0}, {"order": "spins opposed in none of the Co3–Co3 pairs at 2.37 Å, none of the Co2–Co3 pairs at 2.38 Å, all at 2.39 Å and none of the Co1–Co3 pairs at 2.43 Å", "energy_meV_per_magnetic_atom": 43}, {"order": "spins opposed in none of the Co3–Co3 pairs at 2.37 Å, all of the Co2–Co3 pairs at 2.38 Å, none at 2.39 Å and none of the Co1–Co3 pairs at 2.43 Å", "energy_meV_per_magnetic_atom": 44}]}, "structure": {"cell": {"a": 4.774, "c": 23.605}, "sites": [["Sc", "6c", 0, 0, 0.1408], ["Nb", "3a", 0, 0, 0], ["Co", "3b", 0, 0, 0.5], ["Co", "6c", 0, 0, 0.334], ["Co", "18h", 0.1655, 0.8345, 0.2509]], "relaxed_in": "r²SCAN", "starting_structure": "a calculated one from the Alexandria database"}, "ground_state": {"method": "r²SCAN", "program": "dft", "energy_above_hull_meV_per_atom": 72}, "notes_on_the_results": {"notes": ["By their coarse meshes of k-points, the list's energies can be several meV off.", "The polarisation is averaged over about 0.1 eV, and is negative since it favours the minority spin.", "This is the lowest state found from 15 collinear starts. The list's distances and energies, per Co, are from rougher runs with fewer k-points, on the structure relaxed from parallel spins. With the two compared states relaxed and with the full k-points, the best other state whose large spins aren't parallel (spins opposed in none of the Co3–Co3 pairs at 2.37 Å, all of Co2–Co3 at 2.38 Å, none at 2.39 Å and none of Co1–Co3 at 2.43 Å) lies 33 meV per Co higher. The list leaves out further states, from +89 up."]}}